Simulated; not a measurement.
{"formula": "ZnBe2Se3", "space_group": "Cc", "property": "Pockels effect", "method": {"name": "r²SCAN perturbation theory for χ⁽²⁾, the Raman tensors, the Born charges and the vibrations at Γ, in a clamped cell at 0 K and at low optical frequency", "program": "The DFT code, with our own scripts for combining those by Veithen, Gonze and Ghosez's formula", "known_error": "In our tests on ten bulk crystals with gaps over 1.5 eV in r²SCAN, a main entry was typically 16% from the measured one and 0.6 to 1.3 times it, but three or four times off against films of AlN and GaN, and other entries were rougher."}, "notes": ["r is in Voigt's notation, with x along a, y along b and z normal to both. Symmetry gives the entries that aren't listed, and all change sign in the inverted crystal.", "Each largest value is over all polarisations of the light and directions of the field. The field's sense, which isn't given, is the one that makes r positive, and its parts' signs follow that.", "A field E changes the refractive index n by −n³rE/2.", "The electrons' and the ions' parts are given for the six largest entries only.", "The remaining notes are on the crystal's structure and ground state.", "The gap in r²SCAN is typically 20 to 30% too narrow, by our tests."], "structure": {"cell": {"a": 6.517, "b": 11.322, "c": 6.505, "beta": 109.1}, "sites": [["Zn", "4a", 0, 0.0863, 0], ["Be", "4a", -0.0002, 0.4167, 0.0014], ["Be", "4a", 0.002, 0.2543, 0.502], ["Se", "4a", 0.1047, 0.4183, 0.3682], ["Se", "4a", 0.1349, 0.2621, 0.8701], ["Se", "4a", 0.1394, 0.0951, 0.3934]], "relaxed_in": "r²SCAN", "starting_structure": "a calculated one from the Alexandria database"}, "values": {"largest_r_pm_per_V": 0.67, "largest_n3r_pm_per_V": 9.41, "largest_n3r_over_the_permittivity_along_the_field_pm_per_V": 1.14, "of_the_largest_r": {"light_polarised": "at θ = 71° from z and φ = 119° from x", "field": "at θ = 69° from z and φ = 124° from x", "electrons_part_pm_per_V": 1.09, "ions_part_pm_per_V": -0.42, "clamped_permittivity_along_the_field": 8.27, "vibrations_that_give_most": [{"frequency_cm-1": 491, "part_pm_per_V": -0.14, "kinetic_energy": "96% on Be"}, {"frequency_cm-1": 461, "part_pm_per_V": -0.14, "kinetic_energy": "91% on Be"}, {"frequency_cm-1": 473, "part_pm_per_V": -0.13, "kinetic_energy": "93% on Be"}]}, "r_pm_per_V": {"r33": -0.6, "r21": -0.5, "r62": -0.45, "r11": 0.44, "r51": 0.36, "r23": 0.32, "r42": 0.32, "r13": 0.3, "r31": 0.07, "r53": -0.06}, "electrons_parts_pm_per_V": {"r33": -1.08, "r21": -0.77, "r62": -0.77, "r11": 0.8, "r51": 0.55, "r23": 0.54}, "ions_parts_pm_per_V": {"r33": 0.48, "r21": 0.27, "r62": 0.32, "r11": -0.36, "r51": -0.19, "r23": -0.22}, "refractive_indices_for_light_polarised": {"at θ = 39° from z and φ = 180° from x": 2.41, "along b": 2.421, "at θ = 51° from z and φ = 0° from x": 2.428}}, "ground_state": {"method": "r²SCAN", "program": "dft", "energy_above_hull_meV_per_atom": 14, "magnetic_order": "none"}, "notes_on_the_results": {"notes": ["The electrons' response keeps r²SCAN's own gap, which is about 3.5 eV on its k-mesh, though a mesh can miss the band edges. The cell is clamped, as above its acoustic resonances, so the part that a piezoelectric strain adds is left out.", "The product n³r is largest for about the same light and field as r.", "The ratio of n³r to the clamped permittivity along the field is largest for about the same light and field as r."]}, "run_times": {"this_property": ["r²SCAN DFPT Raman tensors and χ⁽²⁾ with their ground state (12 atoms, 3×3×3 k-mesh, 5×5×5 k-mesh for the density and further k-points of its own for the field's response): 7.3 min on 16 vCPUs (AMD EPYC).", "r²SCAN DFPT Γ-point phonons, permittivity and Born charges with their ground state (12 atoms, 36 k-points, further k-points of its own for the field's response): 31 s on 16 vCPUs (AMD EPYC).", "Together these used 2.1 vCPU-hours."]}}